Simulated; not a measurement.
{"formula": "Mo2Co3Ir3", "space_group": "Amm2", "property": "altermagnetism and spin splitting", "method": {"name": "r²SCAN", "program": "dft", "known_error": "Its classing of a given order agreed with a second analysis for all 137 antiferromagnets in our tests, so it is as sure as the calculated order and structure."}, "notes": ["The values leave out spin–orbit coupling.", "The remaining notes are on the crystal's structure and ground state.", "r²SCAN puts the magnetic metals Cr, Fe and Co too low in energy beside many of their compounds, so one that has been made can seem unstable, most of all where that element is among its competing phases.", "r²SCAN can give a metal moments that are too large, or that the real one lacks, and can choose the wrong order."], "values": {"is_altermagnet": false, "largest_spin_moment_within_a_sphere_μB": 1.53}, "structure": {"cell": {"a": 4.289, "b": 5.391, "c": 9.15}, "sites": [["Mo", "2a", 0, 0, 0], ["Mo", "2b", 0.5, 0, 0.3319], ["Co", "2a", 0, 0, 0.4942], ["Co", "4e", 0.5, 0.2436, 0.576], ["Ir", "2b", 0.5, 0, 0.8295], ["Ir", "4d", 0, 0.247, 0.7398]], "relaxed_in": "r²SCAN", "starting_structure": "a calculated one from the Open Quantum Materials Database"}, "ground_state": {"method": "r²SCAN", "program": "dft", "energy_above_hull_meV_per_atom": 81, "magnetic_order": "antiferromagnetic"}, "notes_on_the_results": {"notes": ["In the calculated order, spins are parallel out to 4.29 Å, and opposed in all of the Co2–Co2 pairs at 4.58 Å and in all of the Co1–Co2 pairs at 4.60 Å. An element's sites are numbered as they come in the structure. The real crystal's pattern can be another.", "It isn't an altermagnet, since a translation takes one spin's atoms to the other's, which makes the two spins' bands the same at every k-point. None of the orders that were searched is one."]}}